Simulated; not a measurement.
{"formula": "Cr3Ni2Rh6", "space_group": "P-1", "property": "electric field gradients and quadrupole couplings", "method": {"name": "r²SCAN", "program": "our DFT code", "known_error": "In our tests on 74 crystals, none a known magnet or with a U, 83 quadrupole couplings lay typically 10% from the measured ones, but small ones can be far off, and in four salts with nearly degenerate d orbitals Fe's Mössbauer splittings were mostly 1.6 to 3 times too large."}, "notes": ["The gradients are for atoms at rest. Vzz is the tensor's principal value of largest size. A coupling is the size of eQVzz/h, for the isotope's tabulated quadrupole moment Q (Stone, IAEA, INDC(NDS)-0833, 2021). A site's number counts its element's sites in the structure's order.", "The gradient at Ni is less sure than the known error says. In our repeats of gradients over 0.3 × 10²¹ V/m² that passed our other checks, our DFT code's and VASP's sizes differed by over a quarter at 17 of 48 sites of Ni and 12 of 44 of Ir, against 4% of all others.", "The gradients are those of the magnetic state, whose order, uneven filling of the orbitals or slight distortion can give a site a gradient or an asymmetry that the structure's symmetry forbids. Where it makes a site's atoms differ, the largest is given. An NQR line leaves out the hyperfine field of that order, which would split it.", "The remaining notes are on the crystal's structure and ground state.", "r²SCAN puts the magnetic metals Cr, Fe and Co too low in energy beside many of their compounds, so one that has been made can seem unstable, most of all where that element is among its competing phases.", "r²SCAN can give a metal moments that are too large, or that the real one lacks, and can choose the wrong order."], "caution": "Some of these results are doubtful; see the notes after them.", "structure": {"cell": {"a": 4.567, "b": 5.918, "c": 5.941, "alpha": 107.96, "beta": 104.74, "gamma": 97.83}, "sites": [["Cr", "1a", 0, 0, 0], ["Cr", "2i", 0.3661, 0.2669, 0.4614], ["Ni", "2i", 0.4543, 0.086, 0.8208], ["Rh", "2i", 0.0979, 0.8213, 0.366], ["Rh", "2i", 0.1893, 0.6426, 0.7297], ["Rh", "2i", 0.2723, 0.4529, 0.0879]], "relaxed_in": "r²SCAN", "starting_structure": "a calculated one from the Alexandria database"}, "values": {"sites": {"Cr1": {"Vzz_1e21_V_per_m2": 1.08, "asymmetry": 0.74, "Vzz_axis": "at 32° to its shortest bond (to Ni)", "isotope": "53Cr", "quadrupole_coupling_size_MHz": 3.92, "highest_NQR_line_MHz": 2.13}, "Cr2": {"Vzz_1e21_V_per_m2": 1.07, "asymmetry": 0.8, "Vzz_axis": "at 71° to its shortest bond (to Rh)", "isotope": "53Cr", "quadrupole_coupling_size_MHz": 3.87, "highest_NQR_line_MHz": 2.13}, "Ni": {"Vzz_1e21_V_per_m2": 0.89, "asymmetry": 0.23, "isotope": "61Ni", "quadrupole_coupling_size_MHz": 3.49, "highest_NQR_line_MHz": 1.76}, "Rh1": {"Vzz_1e21_V_per_m2": 1.77, "asymmetry": 0.86}, "Rh2": {"Vzz_1e21_V_per_m2": -2.47, "asymmetry": 0.46}, "Rh3": {"Vzz_1e21_V_per_m2": -0.79, "asymmetry": 0.69}}}, "ground_state": {"method": "r²SCAN", "program": "our DFT code", "energy_above_hull_meV_per_atom": 72, "magnetic_order": "antiferromagnetic"}, "notes_on_the_results": {"notes": ["By Löwdin's projections, Cr1's d orbitals hold 4.95 electrons, and dxy + dx²−y² − (dxz + dyz)/2 − dz² is +0.01, with z along the axis of Vzz; Cr2's d orbitals hold 4.96 electrons, and dxy + dx²−y² − (dxz + dyz)/2 − dz² is +0.04, with z along the axis of Vzz. These counts move charge from anions to cations, so they compare only between sites with like neighbours, and to about 0.03 electron. A positive imbalance makes Vzz more positive, but uneven p orbitals, which aren't counted, often outweigh it.", "At Ni, Rh1, Rh2 and Rh3, a coarser mesh of k-points may change the gradient by up to a quarter, or by 0.04 × 10²¹ V/m² where it is small.", "Where the asymmetry is near 1, Vzz's sign and axis say little."]}, "run_times": {"this_property": ["Our DFT code, r²SCAN single point with electric field gradients (22 atoms, 720 k-points, spin-polarised): 5.3 min on 32 vCPUs (Intel Xeon).", "Our DFT code, r²SCAN single point with electric field gradients (22 atoms, 324 k-points, spin-polarised): 5.7 min on 16 vCPUs (Intel Xeon).", "Our DFT code, r²SCAN single point (22 atoms, 324 k-points, spin-polarised): 5.1 min on 16 vCPUs (Intel Xeon).", "Together these used 5.7 vCPU-hours."]}}